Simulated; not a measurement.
{"formula": "Tl3YAc2Te6", "space_group": "C2/m", "property": "orbital make-up of the electronic states", "method": {"name": "r²SCAN+rVV10, with Löwdin's projections of the states", "program": "our DFT code", "known_error": "In our tests on 61 crystals, our DFT code and VASP agreed within 0.05 eV on a centre and 1 point on a share nine times in ten, but another choice of orbitals often changes a share by 10 to 60% of itself, and typically moves a centre by 0.1 eV, or by 0.3 for an early metal's d and 0.7 for a metal's p."}, "notes": ["Our DFT code projects the states on free atoms' orbitals, made orthogonal by Löwdin's method, and our own script averages over energy, so counts and shares are approximate.", "A shell's centre is the mean energy of the middle 80% of its filled states, over all its element's atoms, and its marks are the means around their 10% and 90% points. Its count includes its share of the bonds, so a formally empty shell has one too.", "Energies are from the valence-band top, and states are counted down to −12 eV, or −17 for Tl 6s, Tl 6p, Y 4d, Ac 6d, Te 5s and Te 5p. A shell may have gaps between its marks, so its centre is a mean and needn't be a level. Weight in a distant band can pull a mark far out, and the centre too.", "The shares of the highest filled and the lowest empty state are means over any states that are degenerate with them. Those within 0.3 eV can differ, since a flatter band nearby can outweigh that state.", "The rest of the states lies in shells that aren't named, such as most elements' outer s, or in no orbital, as between the atoms. Most metals' empty p shells aren't projected on, so their neighbours' counts and shares take in part of that weight.", "The d shells of Y and Ac are wide enough to take in part of the neighbours' states, so their weight in the filled states can be too high.", "The f shell of Ac is empty in the free atom, so its count is mixed in from other states, and its weight in the filled states depends much on the projection.", "These states are calculated without spin–orbit coupling, which would split Te 5p and Tl 6p.", "The remaining notes are on the crystal's structure and ground state.", "The gap in r²SCAN+rVV10 is typically 20 to 30% too narrow, by our tests."], "structure": {"cell": {"a": 8.085, "b": 13.978, "c": 8.474, "beta": 108.51}, "sites": [["Tl", "2a", 0, 0, 0], ["Tl", "4g", 0, 0.329, 0], ["Y", "2d", 0, 0.5, 0.5], ["Ac", "4h", 0, 0.1659, 0.5], ["Te", "4i", 0.2623, 0, 0.7303], ["Te", "8j", 0.2321, 0.3426, 0.7248]], "relaxed_in": "r²SCAN+rVV10", "starting_structure": "a calculated one from the Alexandria database"}, "values": {"filled_shells": {"Tl 6s": {"electrons_per_atom": 1.9, "centre_eV": -4.95, "lower_mark_eV": -5.8, "upper_mark_eV": -1.2}, "Tl 6p": {"electrons_per_atom": 1.0, "centre_eV": null, "lower_mark_eV": null, "upper_mark_eV": -1.6}, "Y 4d": {"electrons_per_atom": 1.8, "centre_eV": null, "lower_mark_eV": null, "upper_mark_eV": -1.4}, "Ac 6d": {"electrons_per_atom": 1.9, "centre_eV": null, "lower_mark_eV": null, "upper_mark_eV": -1.4}, "Ac 5f": {"electrons_per_atom": 0.4, "centre_eV": -3.09, "lower_mark_eV": -10.3, "upper_mark_eV": -1.0}, "Te 5s": {"electrons_per_atom": 1.7, "centre_eV": -10.63, "lower_mark_eV": -11.3, "upper_mark_eV": -9.6}, "Te 5p": {"electrons_per_atom": 4.5, "centre_eV": -2.16, "lower_mark_eV": -3.9, "upper_mark_eV": -1.2}}, "shares_within_0.3_eV_of_the_valence_band_top_percent": {"Te 5p": 68, "Tl 6s": 21, "Ac 5f": 5, "Tl 6p": 2, "Te 5s": 2, "Ac 6d": 1, "Y 4d": 1, "the rest": 1}, "shares_within_0.3_eV_of_the_conduction_band_bottom_percent": {"Ac 6d": 52, "Y 4d": 25, "Te 5p": 9, "Tl 6p": 3, "Ac 5f": 1, "Te 5s": 1, "the rest": 9}, "shares_of_the_highest_filled_state_percent": {"Te 5p": 70, "Tl 6s": 22, "Ac 5f": 6, "Te 5s": 1, "the rest": 1}, "shares_of_the_lowest_empty_state_percent": {"Ac 6d": 52, "Y 4d": 27, "Te 5p": 9, "Tl 6p": 2, "Te 5s": 1, "the rest": 9}}, "ground_state": {"method": "r²SCAN+rVV10", "program": "our DFT code", "energy_above_hull_meV_per_atom": 25, "magnetic_order": "none"}, "notes_on_the_results": {"notes": ["Part of Tl 6p lies far down, among the s bands, which pull its lower mark down to −10.7 eV, and can pull its centre too, which comes out at −3.87 eV, so neither is given as a value.", "Part of Y 4d lies far down, among the s bands, which pull its lower mark down to −8.8 eV, and can pull its centre too, which comes out at −2.68 eV, so neither is given as a value.", "Part of Ac 6d lies far down, among the s bands, which pull its lower mark down to −10.6 eV, and can pull its centre too, which comes out at −3.32 eV, so neither is given as a value."]}, "run_times": {"this_property": ["Our DFT code, r²SCAN+rVV10 single point with density of states (12 atoms, 48 k-points, 567-point k-mesh for the density of states): 42 s on 16 vCPUs (AMD EPYC)."]}}